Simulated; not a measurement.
{"formula": "CsLi6BiO6", "space_group": "R-3m", "property": "effective masses", "method": {"name": "r²SCAN without spin–orbit coupling or phonons, as the bare bands' conductivity masses, averaged over each edge's carriers at 300 K", "program": "The DFT code and BoltzTraP2 26.3.1", "known_error": "In our tests against HSE06 with spin–orbit coupling, r²SCAN's mean masses were 8% off for the electrons of 12 semiconductors and 13% off for the holes of nine, which were mostly too light."}, "notes": ["A carrier's mass is the harmonic mean over directions.", "The distance to the next band is the least at one k-point, among the states within 0.1 eV of the edge.", "Spin–orbit coupling on its heavy atoms can change the masses markedly.", "Coordinates of k are in the reciprocal axes of the conventional cell.", "The remaining notes are on the crystal's structure and ground state.", "The gap in r²SCAN is typically 20 to 30% too narrow, by our tests."], "caution": "Some of these results are doubtful; see the notes after them.", "structure": {"cell": {"a": 8.535, "c": 7.417}, "sites": [["Cs", "3a", 0, 0, 0], ["Li", "18g", 0.3434, 0, 0.5], ["Bi", "3b", 0, 0, 0.5], ["O", "18h", 0.1232, 0.8768, 0.652]], "relaxed_in": "r²SCAN", "starting_structure": "a calculated one, made by putting other elements into a structure from the Materials Project or the Crystallography Open Database and relaxing it with the learned potential PET-OMat"}, "values": {"electron_mass_mₑ": 0.51, "electron_masses_by_direction_mₑ": {"in the ab plane": 0.45, "along c": 0.69}, "electron_density_of_states_mass_mₑ": 0.5, "effective_density_of_conduction_states_at_300_K_per_cm3": 8.8e+18, "conduction_bottom_at": "Γ", "distance_to_the_next_conduction_band_eV": 4.7, "hole_mass_mₑ": 1.8, "hole_masses_by_direction_mₑ": {"in the ab plane": 1.7, "along c": 1.9}, "hole_density_of_states_mass_mₑ": 3.4, "effective_density_of_valence_states_at_300_K_per_cm3": 1.6e+20, "valence_top_at": "Γ", "distance_to_the_next_valence_band_eV": 0.12}, "ground_state": {"method": "r²SCAN", "program": "dft", "energy_above_hull_meV_per_atom": 0, "magnetic_order": "none"}, "notes_on_the_results": {"notes": ["HSE06 puts the valence top at zone-boundary point k = (0.5, 0, 0.5), so the holes' masses may differ from these."]}, "run_times": {"this_property": ["r²SCAN single point with band energies, 2 runs (14 atoms, 4×4×4 k-mesh): 6 s (bands at 8 k-points) and 10 s (bands at 47 k-points) on 4 vCPUs (Intel Xeon).", "r²SCAN single point with band energies, 4 runs (14 atoms, 4×4×4 k-mesh): from 7 s (bands at 320 k-points) to 15 s (bands at 248 k-points) on 16 vCPUs, summing to 40 s.", "BoltzTraP2, band interpolation and Boltzmann transport (14 atoms, 5 bands, 532 irreducible k-points): 20 s on 4 vCPUs (Intel Xeon).", "Together these used 13 vCPU-minutes."]}}